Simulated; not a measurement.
{"formula": "Ca2In5Ga", "space_group": "I4/mmm", "property": "electric field gradients and quadrupole couplings", "method": {"name": "r²SCAN", "program": "dft", "known_error": "In our tests on 74 crystals, 83 quadrupole couplings of various elements lay typically 10% from the measured ones, and within 25% four times in five, though small ones can be far off."}, "notes": ["The gradients are for atoms at rest. Vzz is the tensor's principal value of largest size. A coupling is the size of eQVzz/h, for the isotope's tabulated quadrupole moment Q (Stone, IAEA, INDC(NDS)-0833, 2021). A site's number counts its element's sites in the structure's order.", "Spin–orbit coupling is left out, which can move the gradients at and beside In. In our tests it moved some heavy elements' by next to nothing, and Bi's in Bi₂Se₃ by over half.", "At Ca, In1 and In2, a coarser mesh of k-points may change the gradient by up to a quarter, or by 0.04 × 10²¹ V/m² where it is small."], "structure": {"cell": {"a": 6.518, "c": 9.34}, "sites": [["Ca", "4c", 0, 0.5, 0], ["In", "2a", 0, 0, 0], ["In", "8f", 0.25, 0.25, 0.25], ["Ga", "2b", 0, 0, 0.5]], "relaxed_in": "r²SCAN", "starting_structure": "a calculated one from the Alexandria database"}, "values": {"sites": {"Ca": {"Vzz_1e21_V_per_m2": 0.14, "asymmetry": 0.74, "isotope": "43Ca", "quadrupole_coupling_size_MHz": 0.134, "highest_NQR_line_MHz": 0.027}, "In1": {"Vzz_1e21_V_per_m2": 7.55, "asymmetry": 0.0, "isotope": "115In", "quadrupole_coupling_size_MHz": 141, "highest_NQR_line_MHz": 23.5}, "In2": {"Vzz_1e21_V_per_m2": 6.42, "asymmetry": 0.24, "isotope": "115In", "quadrupole_coupling_size_MHz": 120, "highest_NQR_line_MHz": 19.9}, "Ga": {"Vzz_1e21_V_per_m2": 4.09, "asymmetry": 0.0, "Vzz_axis": "along c", "isotope": "69Ga", "quadrupole_coupling_size_MHz": 16.9, "highest_NQR_line_MHz": 8.46}}}, "ground_state": {"method": "r²SCAN", "program": "dft", "energy_above_hull_meV_per_atom": 75, "magnetic_order": "none"}, "notes_on_the_results": {"notes": ["By Löwdin's projections, Ga's p orbital along the axis of Vzz holds 0.57 electrons, and the two across it 0.70 each on average. These counts move charge from anions to cations, so they compare only between sites with like neighbours, and to about 0.03 electron. In our tests an imbalance of under 0.2 electron followed the gradient poorly.", "The remaining notes are on the crystal's structure and ground state.", "The crystal's relaxation began in space group I4mm with 8 atoms in the primitive cell, and ended within 0.03 Å of the higher symmetry of space group I4/mmm."]}, "run_times": {"this_property": ["r²SCAN single point with electric field gradients (8 atoms, 2,025 k-points): 17 s on 16 vCPUs (AMD EPYC).", "r²SCAN single point with electric field gradients (8 atoms, 10×10×10 k-mesh): 34 s on 4 vCPUs (AMD EPYC).", "r²SCAN single point (8 atoms, 432 k-points): 29 s on 4 vCPUs (AMD EPYC).", "Together these used 8.7 vCPU-minutes."]}}